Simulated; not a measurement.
{"formula": "PdSeO4", "space_group": "C2/c", "property": "Seebeck coefficient against doping and temperature", "of": {"carriers": "holes"}, "method": {"name": "Boltzmann equation at a constant relaxation time, on r²SCAN's bands with spin–orbit coupling", "program": "The DFT code and BoltzTraP2 26.3.1"}, "notes": ["BoltzTraP2 interpolated the bands from 164 k-points that symmetry leaves distinct, and misses further points near the edges by about 2 meV.", "Each mass is that of one parabolic band with as many holes and the same conductivity or Seebeck coefficient.", "The values without an axis are for grains of all orientations side by side. In so low a symmetry the axes are the conductivity's principal ones, which are found anew at each doping and temperature.", "While one sign of carrier conducts, the coefficient depends on how the relaxation time changes with energy, and not on its length. The second set of values has scattering in proportion to the density of states, which in doped crystals missed measurements by more, nearly always falling short, and sometimes had the wrong sign.", "Doping only moves the Fermi level in the static crystal's bands, which is crude at 10²¹ per cm³. Phonon drag and polarons are left out, and whether the crystal can be so doped or so heated isn't calculated.", "The remaining notes are on the crystal's structure and ground state.", "In our tests on compounds of Rh, Ir, Pd, Pt or Au with oxygen or a halogen, the gap in r²SCAN was typically 30 to 50% narrower than HSE06's, which may itself be too wide."], "caution": "Some of these results are doubtful; see the notes after them.", "structure": {"cell": {"a": 7.961, "b": 5.883, "c": 7.925, "beta": 96.81}, "sites": [["Pd", "4c", 0.25, 0.25, 0], ["Se", "4e", 0, 0.0712, 0.25], ["O", "8f", 0.0186, 0.2311, 0.0799], ["O", "8f", 0.1766, 0.0809, 0.7827]], "relaxed_in": "r²SCAN", "starting_structure": "a calculated one from the Materials Project"}, "values": {"net_doping_per_cm3": [1e+18, 1e+19, 1e+20, 1e+21], "seebeck_coefficient_microvolt_per_K": {"300 K": [762, 563, 366, 177], "600 K": [814, 616, 417, 218], "900 K": [811, 640, 442, 242]}, "seebeck_coefficient_with_scattering_by_density_of_states_microvolt_per_K": {"300 K": [685, 487, 293, 124], "600 K": [780, 581, 384, 191], "900 K": [790, 625, 427, 231]}, "seebeck_coefficient_by_axis_microvolt_per_K": {"best conducting": {"300 K": [768, 570, 373, 181], "600 K": [814, 616, 417, 216], "900 K": [818, 636, 438, 238]}, "second": {"300 K": [764, 565, 368, 176], "600 K": [813, 615, 416, 217], "900 K": [814, 641, 442, 243]}, "third": {"300 K": [738, 539, 343, 164], "600 K": [817, 619, 421, 225], "900 K": [781, 652, 454, 256]}}, "conductivity_over_relaxation_time_1e18_per_ohm_m_s": {"300 K": [0.0046, 0.046, 0.45, 4.4], "600 K": [0.0033, 0.033, 0.33, 3.1], "900 K": [0.0025, 0.024, 0.24, 2.3]}, "conductivity_over_relaxation_time_by_axis_1e18_per_ohm_m_s": {"best conducting": {"300 K": [0.0075, 0.075, 0.75, 7.4], "600 K": [0.0056, 0.056, 0.55, 5.2], "900 K": [0.0041, 0.041, 0.4, 3.8]}, "second": {"300 K": [0.0039, 0.038, 0.38, 3.7], "600 K": [0.0028, 0.028, 0.28, 2.6], "900 K": [0.0021, 0.021, 0.2, 1.9]}, "third": {"300 K": [0.0023, 0.023, 0.23, 2.0], "600 K": [0.0016, 0.016, 0.16, 1.5], "900 K": [0.0013, 0.012, 0.12, 1.1]}}, "undoped_seebeck_coefficient_microvolt_per_K": {"900 K": -263}, "undoped_seebeck_coefficient_with_scattering_by_density_of_states_microvolt_per_K": {"900 K": -346}, "undoped_seebeck_coefficient_by_axis_microvolt_per_K": {"best conducting": {"900 K": -54}, "second": {"900 K": -588}, "third": {"900 K": -214}}, "undoped_conductivity_over_relaxation_time_1e18_per_ohm_m_s": {"900 K": 0.00058}, "undoped_conductivity_over_relaxation_time_by_axis_1e18_per_ohm_m_s": {"best conducting": {"900 K": 0.00075}, "second": {"900 K": 0.00055}, "third": {"900 K": 0.00046}}, "undoped_carriers_of_each_sign_per_cm3": {"900 K": 9e+16}, "fermi_level_below_the_valence_band_top_eV": {"300 K": [-0.16, -0.1, -0.04, 0.03], "600 K": [-0.38, -0.27, -0.15, -0.02], "900 K": [-0.63, -0.45, -0.27, -0.08]}, "conductivity_mass_in_electron_masses": {"300 K": [6.2, 6.2, 6.2, 6.5], "600 K": [8.5, 8.5, 8.6, 9.1], "900 K": [12, 12, 12, 12]}, "seebeck_mass_in_electron_masses": {"300 K": [8.0, 8.0, 8.0, 7.8], "600 K": [6.0, 6.0, 6.0, 5.6], "900 K": [4.8, 4.8, 4.8, 4.6]}, "highest_power_factor_over_relaxation_time_1e10_W_per_m_K2_s": {"300 K": 14, "600 K": 15, "900 K": 13}, "doping_at_that_power_factor_per_cm3": {"300 K": 1e+21, "600 K": 1e+21, "900 K": 1e+21}, "seebeck_coefficient_at_that_power_factor_microvolt_per_K": {"300 K": 177, "600 K": 218, "900 K": 242}, "gap_of_these_bands_eV": 1.61}, "ground_state": {"method": "r²SCAN", "program": "dft", "energy_above_hull_meV_per_atom": 77, "magnetic_order": "none"}, "notes_on_the_results": {"notes": ["The undoped crystal's own electrons and holes change the coefficient by 10 μV/K or more up to 10¹⁸ per cm³ at 900 K, and the second set's often at heavier doping and lower temperature too. Those values hang on the gap, and on giving electrons and holes the same relaxation time. r²SCAN usually makes a gap too narrow. HSE06 gives these bands a gap of 3.26 eV.", "The holes are so heavy that they may hop rather than move in bands, which the calculation assumes.", "The bands have a gap of 1.61 eV, against a gap of 1.68 eV without spin–orbit coupling.", "Within 0.3 eV of their top, the valence bands have maxima at Γ (one valley), at the zone-boundary point k = (1, 0, 0) (one valley, 0.04 eV lower), at Γ (one valley, 0.18 eV lower) and at the zone-boundary point k = (0.5, 0.5, 0) (2 valleys, 0.19 eV lower). Here k is in the reciprocal axes of the conventional cell. Valleys with a barrier of under 15 meV between them count as one.", "The undoped values hang on the gap, and the coefficient above all on the assumption that electrons and holes have the same relaxation time. At 900 K they hold only for a perfect crystal, since a real one's defects can outnumber so few carriers. At 300 and 600 K the gap is too wide for the sums to give them.", "The highest power factor is sought among the dopings of 10¹⁷ to 10²¹ per cm³ that give the coefficient the carriers' own sign, and leave the Fermi level within 0.5 eV of the gap. At 300, 600 and 900 K it is still rising at one of those limits.", "The remaining notes are on the crystal's structure and ground state.", "Learned potentials relaxed some other structures of this formula and put them higher, and DFT didn't calculate them, so one may still be lower."], "on_the_method": {"known_error": "In our only tests with gaps over 1 eV in r²SCAN, on three oxides and TiCoSb, whose gaps reach 2.2 eV, it fell short of all 14 measured coefficients, typically by a third."}}, "run_times": {"this_property": ["r²SCAN+SOC single point with band energies, 3 runs (12 atoms, 48 k-points): from 9 s (bands at 5 k-points) to 27 s (bands at 127 k-points) on 16 vCPUs (AMD EPYC), summing to 62 s.", "BoltzTraP2, band interpolation and Boltzmann transport (12 atoms, 11 bands, 164 irreducible k-points): 5 s on 4 vCPUs (AMD EPYC).", "BoltzTraP2, band interpolation and search for valleys (12 atoms, 11 bands, 164 irreducible k-points): 3 s on 4 vCPUs (AMD EPYC).", "Together these used 17 vCPU-minutes."]}}